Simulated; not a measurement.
{"formula": "PbTa3(PO4)6", "space_group": "R3", "property": "electric field gradients and quadrupole couplings", "method": {"name": "r²SCAN", "program": "dft", "known_error": "In our tests on 74 crystals, none a known magnet or with a U, 83 quadrupole couplings lay typically 10% from the measured ones, but small ones can be far off, and in four salts with nearly degenerate d orbitals Fe's Mössbauer splittings were mostly 1.6 to 3 times too large."}, "notes": ["The gradients are for atoms at rest. Vzz is the tensor's principal value of largest size. A coupling is the size of eQVzz/h, for the isotope's tabulated quadrupole moment Q (Stone, IAEA, INDC(NDS)-0833, 2021). A site's number counts its element's sites in the structure's order.", "Spin–orbit coupling is left out, which can move the gradients at and beside Pb and Ta. In our tests it moved some heavy elements' by next to nothing, and Bi's in Bi₂Se₃ by over half.", "We haven't compared a gradient at Pb with measurement, so the known error doesn't cover it.", "The gradients are those of the magnetic state, whose order, uneven filling of the orbitals or slight distortion can give a site a gradient or an asymmetry that the structure's symmetry forbids. Where it makes a site's atoms differ, the largest is given. An NQR line leaves out the hyperfine field of that order, which would split it.", "The remaining notes are on the crystal's structure and ground state.", "r²SCAN can choose the wrong magnetic order, or give one to a crystal that really has none."], "caution": "The crystal's structure or ground state is in some doubt; see the notes after the results.", "structure": {"cell": {"a": 8.687, "c": 22.566}, "sites": [["Pb", "3a", 0, 0, -0.0031], ["Ta", "3a", 0, 0, 0.2167], ["Ta", "3a", 0, 0, 0.5006], ["Ta", "3a", 0, 0, 0.7157], ["P", "9b", 0.0014, 0.7125, 0.1093], ["P", "9b", 0.0687, 0.3838, 0.2746], ["O", "9b", 0.0117, 0.1851, 0.2689], ["O", "9b", 0.0267, 0.8215, 0.4566], ["O", "9b", 0.0609, 0.8487, 0.7632], ["O", "9b", 0.0772, 0.8367, 0.0578], ["O", "9b", 0.1581, 0.6871, 0.8315], ["O", "9b", 0.1685, 0.4182, 0.6078], ["O", "9b", 0.1836, 0.47, 0.2197], ["O", "9b", 0.1874, 0.4593, 0.3302]], "relaxed_in": "r²SCAN", "starting_structure": "a guess, made by putting other elements into another crystal's structure, and relaxing or resizing it with learned potentials"}, "values": {"sites": {"Pb": {"Vzz_1e21_V_per_m2": 1.39, "asymmetry": 0.0}, "Ta1": {"Vzz_1e21_V_per_m2": -4.95, "asymmetry": 0.0, "isotope": "181Ta", "quadrupole_coupling_size_MHz": 379, "highest_NQR_line_MHz": 81.3}, "Ta2": {"Vzz_1e21_V_per_m2": 7.91, "asymmetry": 0.0, "isotope": "181Ta", "quadrupole_coupling_size_MHz": 607, "highest_NQR_line_MHz": 130}, "Ta3": {"Vzz_1e21_V_per_m2": 4.58, "asymmetry": 0.0, "isotope": "181Ta", "quadrupole_coupling_size_MHz": 351, "highest_NQR_line_MHz": 75.3}, "P1": {"Vzz_1e21_V_per_m2": -3.17, "asymmetry": 0.21}, "P2": {"Vzz_1e21_V_per_m2": -3.11, "asymmetry": 0.36}, "O1": {"Vzz_1e21_V_per_m2": 9.7, "asymmetry": 0.07, "Vzz_axis": "towards a neighbouring P", "isotope": "17O", "quadrupole_coupling_size_MHz": 6.01, "highest_NQR_line_MHz": 1.8}, "O2": {"Vzz_1e21_V_per_m2": 9.5, "asymmetry": 0.05, "Vzz_axis": "towards a neighbouring P", "isotope": "17O", "quadrupole_coupling_size_MHz": 5.88, "highest_NQR_line_MHz": 1.76}, "O3": {"Vzz_1e21_V_per_m2": 9.95, "asymmetry": 0.06, "Vzz_axis": "towards a neighbouring P", "isotope": "17O", "quadrupole_coupling_size_MHz": 6.16, "highest_NQR_line_MHz": 1.85}, "O4": {"Vzz_1e21_V_per_m2": 9.16, "asymmetry": 0.33, "Vzz_axis": "towards a neighbouring P", "isotope": "17O", "quadrupole_coupling_size_MHz": 5.67, "highest_NQR_line_MHz": 1.67}, "O5": {"Vzz_1e21_V_per_m2": 10.4, "asymmetry": 0.08, "Vzz_axis": "towards a neighbouring P", "isotope": "17O", "quadrupole_coupling_size_MHz": 6.42, "highest_NQR_line_MHz": 1.92}, "O6": {"Vzz_1e21_V_per_m2": 9.26, "asymmetry": 0.46, "Vzz_axis": "at 12° to its shortest bond (to P)", "isotope": "17O", "quadrupole_coupling_size_MHz": 5.73, "highest_NQR_line_MHz": 1.66}, "O7": {"Vzz_1e21_V_per_m2": 9.81, "asymmetry": 0.11, "Vzz_axis": "towards a neighbouring P", "isotope": "17O", "quadrupole_coupling_size_MHz": 6.07, "highest_NQR_line_MHz": 1.82}, "O8": {"Vzz_1e21_V_per_m2": 10.1, "asymmetry": 0.14, "Vzz_axis": "towards a neighbouring P", "isotope": "17O", "quadrupole_coupling_size_MHz": 6.24, "highest_NQR_line_MHz": 1.86}}}, "ground_state": {"method": "r²SCAN", "program": "dft", "energy_above_hull_meV_per_atom": 5, "magnetic_order": "ferromagnetic", "kind_of_order_is_decided_in_this_method": false}, "notes_on_the_results": {"notes": ["By Löwdin's projections, O3's p orbital along the axis of Vzz holds 1.53 electrons, and the two across it 1.76 each on average; O5's p orbital along the axis of Vzz holds 1.54 electrons, and the two across it 1.77 each on average; O8's p orbital along the axis of Vzz holds 1.54 electrons, and the two across it 1.76 each on average. These counts move charge from anions to cations, so they compare only between sites with like neighbours, and to about 0.03 electron. In our tests such counts followed large changes of a gradient, but not always those of about 10%.", "The remaining notes are on the crystal's structure and ground state.", "The magnetic order is undecided, since the lowest states are too close to rank with confidence. The spins lie 8.7 Å or more apart and hardly couple, so they would be paramagnetic at all but the lowest temperatures.", "The gap depends on the order: in r²SCAN and on the same k-points, another state, with opposed spins and no net moment, has a gap that is 0.05 eV wider.", "In r²SCAN, a gap as narrow as this crystal's is often half the real one, or less.", "By the formula's charges, its Pb has a partly filled s shell, so in the real crystal those ions may split into two valences, and have no moments. In our tests the lowest forms of BaBiO₃, SrBiO₃ and BiO₂ had two Bi sites and no moments."]}, "run_times": {"this_property": ["r²SCAN single point with electric field gradients (34 atoms, 98 k-points, spin-polarised): 73 s on 16 vCPUs (Intel Xeon).", "r²SCAN single point (34 atoms, 98 k-points, spin-polarised): 97 s on 16 vCPUs (Intel Xeon).", "Together these used 45 vCPU-minutes."]}}